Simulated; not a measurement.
{"formula": "Sr2NiPtO6", "space_group": "Cm", "property": "lattice thermal conductivity", "of": {"temperature_K": 300}, "method": {"name": "harmonic phonons by finite displacements in r²SCAN+U", "program": "Our DFT code for the forces and phonopy 4.13 for the interpolation, with our own scripts for the force constants and sums", "known_error": "In our tests of r²SCAN, 11 of 136 crystals with a measured structure had an imaginary mode, and in 7 crystals whose lowest mode was at 20i to 73i cm⁻¹, VASP's lay within 9 cm⁻¹ of it."}, "notes": ["Its magnetic state has less symmetry than its space group, as has any distortion that comes with it, which can split modes, and where it makes two kinds of one named point, the softer is listed.", "The electrons are smeared by 0.15 eV, which weakens any anomaly that comes from the Fermi surface.", "r²SCAN can invent an imaginary mode in a magnetic metal: in our test it gave a stable ferromagnet (hcp Co) a large one, in two programs.", "The k-points can move a metal's low modes far: in our tests a denser mesh raised one by half in one metal, and made a large imaginary one real in another.", "Wavevectors q are in the reciprocal axes of the conventional cell.", "The values leave out spin–orbit coupling.", "The remaining notes are on the crystal's structure and ground state.", "The crystal's structure is within 0.1 Å of space group C2/m.", "The ground state's two gaps alone don't show whether spin–orbit coupling has inverted the bands.", "The magnetic orders were compared without spin–orbit coupling, which is strong on Pt, and can change which is lowest.", "r²SCAN+U can choose the wrong magnetic order, or give one to a crystal that really has none."], "caution": "The crystal's structure or ground state is in some doubt; see the notes after the results.", "values": {"conductivity_W_per_m_K": null}, "structure": {"cell": {"a": 9.635, "b": 5.528, "c": 5.655, "beta": 125.77}, "sites": [["Sr", "2a", 0, 0, 0], ["Sr", "2a", 0.4985, 0, 0.5038], ["Ni", "2a", 0.7477, 0, 0.2486], ["Pt", "2a", 0.2488, 0, 0.75], ["O", "2a", 0.0038, 0, 0.4466], ["O", "2a", 0.4941, 0, 0.0628], ["O", "4b", 0.2164, 0.2471, 0.9615], ["O", "4b", 0.2844, 0.2462, 0.5431]], "relaxed_in": "r²SCAN+U (U = 2.4 eV on Ni)", "starting_structure": "a calculated one from the Open Quantum Materials Database"}, "ground_state": {"method": "r²SCAN+U", "program": "our DFT code", "energy_above_hull_meV_per_atom": 42, "magnetic_order": "antiferromagnetic", "kind_of_order_is_decided_in_this_method": false}, "notes_on_the_results": {"notes": ["No conductivity was calculated, since the Boltzmann equation needs every phonon to be real.", "There are imaginary modes at 1 of the 8 wavevectors that were calculated. The lowest calculated mode is 58i cm⁻¹ at the zone-boundary point q = (1, 0, 0). It has 58% of its kinetic energy on O and 41% on Sr. O moves furthest. So the crystal, as calculated, would distort at 0 K, unless zero-point motion prevents it. Heat can make such a structure stable, which harmonic phonons can't show.", "The remaining notes are on the crystal's structure and ground state.", "The crystal's relaxation began in space group R-3 with 10 atoms in the primitive cell, and didn't keep that symmetry.", "The magnetic order is undecided, since the lowest states are too close to rank with confidence.", "The crystal comes out as a metal with its U, which suits insulators: a U favours moments, and an order of charges or orbitals that would open a gap can be missed."]}, "run_times": {"this_property": ["Our DFT code, r²SCAN+U single point, 311 runs (spin-polarised): from 30 s (20 atoms, 256 k-points) to 7.3 min (40 atoms, 420 k-points) on 16 vCPUs (AMD EPYC), summing to 9.4 h.", "Our DFT code, r²SCAN+U single point (40 atoms, 420 k-points, spin-polarised): 3.0 min on 32 vCPUs (AMD EPYC).", "phonopy, phonon spectrum and thermal properties from given force constants (10 atoms): 2 s on 4 vCPUs (AMD EPYC).", "phonopy, phonon density of states from given force constants (10 atoms): 1 s on 4 vCPUs (AMD EPYC).", "Together these used 152 vCPU-hours."]}}